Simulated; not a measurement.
{"formula": "TiRh", "space_group": "P4/mmm", "property": "sound speeds, the Debye temperature, and rough estimates of the thermal conductivity", "method": {"name": "Christoffel's equation for sound, starting from the crystal as relaxed in r²SCAN+rVV10", "program": "dft", "run_in": "r²SCAN+rVV10", "by_quantity": ["Debye temperature, longitudinal speed of sound, transverse speed of sound: r²SCAN+rVV10, from the elastic constants"], "in_general": "The elastic constants, from strained cells in the ground state's own method, give the speeds and the Debye temperature. Cahill's model gives the conductivity of a glass, and Slack's formula a rough one for the crystal, with no scattering calculated and the anharmonicity guessed from Poisson's ratio. In our test on 51 measured crystals, with r²SCAN's elastic constants, Slack's was typically off by a factor of 2.6, either way. The ground state's own program gives the stresses. Our own scripts fit the elastic constants to them, and apply the published formulas."}, "structure": {"cell": {"a": 2.936, "c": 3.385}, "sites": [["Ti", "1a", 0, 0, 0], ["Rh", "1d", 0.5, 0.5, 0.5]], "relaxed_in": "r²SCAN+rVV10", "starting_structure": "a calculated one from the Materials Project"}, "values": {"longitudinal_sound_speed_of_a_polycrystal_in_km/s": 5.75, "shear_sound_speed_of_a_polycrystal_in_km/s": 2.52, "Debye_mean_of_the_sound_speeds_in_km/s": 2.84, "highest_sound_speed_in_any_direction_in_km/s": 5.8, "lowest_sound_speed_in_any_direction_in_km/s": 2.37, "acoustic_impedance_of_a_polycrystal_in_MRayl": 49.3, "Debye_temperature_from_the_elastic_constants_in_K": 346, "least_lattice_thermal_conductivity_at_300_K_by_Cahill's_model_in_W/(m_K)": 0.88, "lattice_thermal_conductivity_at_300_K_by_Slack's_formula_in_W/(m_K)": null}, "notes_on_the_results": {"notes": ["Sound, from the elastic constants by the DFT code's r²SCAN+rVV10: in a polycrystal 5.75 km/s lengthwise and 2.52 in shear, from a bulk modulus of 211 GPa, a shear modulus of 54.3 GPa and a density of 8.58 g/cm³. Its acoustic impedance is 49.3 MRayl.", "The three waves' speeds in km/s are 5.67, 2.62 and 2.48 along a; 5.77, 2.62 and 2.62 along c. Over all directions they range from 2.37 to 5.80.", "Debye temperature: 346 K, from a mean speed of 2.84 km/s, which is over the single crystal's directions and weights the slowest waves most.", "Cahill's model gives 0.88 W/(m K) at 300 K for the conductivity that its lattice would have as a glass, which is roughly the least that it could have.", "In r²SCAN+rVV10 it is a metal, whose electrons carry and scatter heat, so Slack's estimate is left out."]}, "run_times": {"this_calculation": ["r²SCAN+rVV10 relaxation in a fixed cell for the elastic constants, 5 runs (4 atoms, 6,875 k-points, spin-polarised, 1 step): 19 to 62 s each on 16 vCPUs (AMD EPYC), summing to 3.1 min."]}}